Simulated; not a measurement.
{"formula": "Sc9In3O2", "space_group": "P-3m1", "property": "relaxed structure and formation energy", "method": {"name": "r²SCAN", "program": "dft", "known_error": "On alloys and other crystals with few anions or none in our tests, it missed measured formation enthalpies by 0.05 eV per atom and volumes by 1.5% on average. Its competing phases and elements may have used one too. Put on one zero, their energies agreed within 0.13 meV per atom in nine of ten, but about one magnetic run in fifty ended in another state."}, "notes": ["A learned potential took the relaxation's first steps, and DFT finished it. No distortion of lower symmetry was looked for, except any that an order of spins or orbitals brings, so the crystal may be unstable against one.", "The hull is built from a list of measured and predicted phases of these elements, in the same method. Most of those were relaxed by a learned potential and then loosely by DFT, which in a few left the potential's cell as it was.", "In our tests the cohesive energies of 22 transition metals missed by 0.4 eV per atom on average, and a compound carries its elements' errors in proportion.", "The states at the Fermi level are averaged over about 0.1 eV.", "A label such as Sc1 counts that element's sites, in the structure's order.", "The formation energy is relative to hcp Sc (ferromagnetic in r²SCAN, unlike the real metal; the moments lower it by about 40 meV per atom), tetragonal In and O₂ molecules.", "Our list of phases has no other structure of this formula, so none was compared.", "r²SCAN can give a metal moments that are too large, or that the real one lacks, and can choose the wrong order."], "structure": {"cell": {"a": 6.321, "c": 7.745}, "sites": [["Sc", "3e", 0.5, 0, 0], ["Sc", "6i", 0.1665, 0.8335, 0.3329], ["In", "1a", 0, 0, 0], ["In", "2d", "1/3", "2/3", 0.6663], ["O", "2d", "1/3", "2/3", 0.1608]], "relaxed_in": "r²SCAN", "before_relaxation": {"source": "a calculated one from the Alexandria database", "space_group": "P-3m1", "cell": {"a": 6.345, "c": 7.785}, "sites": [["Sc", "3e", 0.5, 0, 0], ["Sc", "6i", 0.1679, 0.8321, 0.3317], ["In", "1a", 0, 0, 0], ["In", "2d", "1/3", "2/3", 0.6665], ["O", "2d", "1/3", "2/3", 0.1604]]}}, "values": {"formation_energy_eV_per_atom": -1.251, "energy_above_hull_meV_per_atom": 9, "cohesive_energy_eV_per_atom": 4.76, "band_gap_eV": 0.0, "states_at_fermi_level_per_eV_per_atom": 0.57, "unenhanced_sommerfeld_coefficient_mJ_per_K2_per_mol_of_atoms": 1.33, "density_g_per_cm3": 4.84, "volume_Å3_per_atom": 19.14, "magnetic_order": "ferromagnetic", "kind_of_order_is_decided_in_this_method": true, "net_moment_μB_per_formula_unit": 3.75, "dimensions_of_bonding": 3, "is_polar": false, "nearest_neighbours_Å": {"Sc–O": 2.21, "Sc–In": 3.16}, "neighbours": {"Sc1": "2 O at 2.21 Å (180° apart), 8 Sc at 3.16 Å and 4 In at 3.16 Å", "Sc2": "1 O at 2.26 Å, 4 In at 3.16 Å and 8 Sc (6 at 3.16 and 2 at 3.17 Å)", "In1": "12 Sc at 3.16 Å [cuboctahedron]", "In2": "12 Sc at 3.16 Å [cuboctahedron]", "O": "6 Sc (3 at 2.21 and 3 at 2.26 Å) [OSc₆ octahedron]"}, "lowest_mixture_of_other_formulas": [{"formula": "Sc3InO", "space_group": "Pm-3m", "share_of_atoms": 0.714, "formation_energy_eV_per_atom": -1.612, "structure_is_from": "OQMD"}, {"formula": "Sc3In", "space_group": "P6_3/mmc", "share_of_atoms": 0.286, "formation_energy_eV_per_atom": -0.382, "structure_is_from": "the Materials Project"}], "energy_above_that_mixture_meV_per_atom": 9}, "notes_on_the_results": {"notes": ["The relaxed crystal is itself among the listed phases, one from Alexandria."]}, "run_times": {"relaxation_and_ground_state": ["The learned potential PET-MAD, first guess at the structure, which DFT may not use (14 atoms): 13 s on 4 vCPUs (AMD EPYC).", "r²SCAN single point, 4 runs (14 atoms): from 10 s (144 k-points, light settings) to 53 s (144 k-points, spin-polarised, light settings) on 4 vCPUs, summing to 2.1 min.", "r²SCAN single point, 14 runs (spin-polarised): from 16 s to 46 s (both of those: 28 atoms, 72 k-points, light settings) on 16 vCPUs (AMD EPYC), summing to 6.6 min.", "r²SCAN relaxation (14 atoms, 144 k-points, spin-polarised, 5 steps): 23 s on 16 vCPUs (AMD EPYC).", "r²SCAN single point with band energies (14 atoms, 486 k-points, bands at 117 k-points, spin-polarised): 29 s on 16 vCPUs (AMD EPYC).", "Together these used 2.1 vCPU-hours."]}}